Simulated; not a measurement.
{"formula": "Hf2ZrSe6", "space_group": "C2/m", "property": "relaxed structure and formation energy", "method": {"name": "r²SCAN+rVV10", "program": "dft", "known_error": "On layered crystals in our tests, it missed measured formation enthalpies by 0.08 eV per atom and volumes by 1.9% on average. Its competing phases and elements may have used any of our builds. Put on one zero, their energies agreed within 0.13 meV per atom in nine of ten, but about one magnetic run in fifty ended in another state."}, "notes": ["A learned potential took the relaxation's first steps, and DFT finished it. No distortion of lower symmetry was looked for, except any that an order of spins or orbitals brings, so the crystal may be unstable against one.", "The values with spin–orbit coupling rest on a further run, with no atom moved. All the others leave it out.", "The hull is built from a list of measured and predicted phases of these elements, in the same method. Most of those were relaxed by a learned potential and then loosely by DFT, which in a few left the potential's cell as it was.", "In our tests the cohesive energies of 22 transition metals missed by 0.4 eV per atom on average, and a compound carries its elements' errors in proportion.", "A label such as Se1 counts that element's sites, in the structure's order.", "The formation energy is relative to hcp Hf, ω-Zr (lower in r²SCAN+rVV10 than its usual form) and trigonal Se.", "Our list of phases has no other structure of this formula, so none was compared.", "With spin–orbit coupling a gap in r²SCAN+rVV10 is usually too narrow, so it needn't be nearer the real one than the gap without."], "caution": "Some of these results are doubtful; see the notes after them.", "structure": {"cell": {"a": 16.725, "b": 3.766, "c": 7.701, "beta": 105.07}, "sites": [["Hf", "4i", 0.333, 0, 0.6664], ["Zr", "2a", 0, 0, 0], ["Se", "4i", 0.1667, 0, 0.0876], ["Se", "4i", 0.1678, 0, 0.5801], ["Se", "4i", 0.4981, 0, 0.7498]], "relaxed_in": "r²SCAN+rVV10", "before_relaxation": {"source": "a calculated one from the Alexandria database", "space_group": "C2/m", "cell": {"a": 17.737, "b": 3.782, "c": 8.243, "beta": 110.07}, "sites": [["Hf", "4i", 0.3332, 0, 0.6664], ["Zr", "2a", 0, 0, 0], ["Se", "4i", 0.1625, 0, 0.099], ["Se", "4i", 0.1722, 0, 0.5691], ["Se", "4i", 0.4938, 0, 0.7602]]}}, "values": {"formation_energy_eV_per_atom": -1.544, "energy_above_hull_meV_per_atom": 9, "cohesive_energy_eV_per_atom": 5.5, "band_gap_eV": 0.61, "gap_is_direct": false, "least_direct_gap_eV": 0.73, "density_g_per_cm3": 6.54, "volume_Å3_per_atom": 26.02, "magnetic_order": "none", "formation_energy_with_spin_orbit_eV_per_atom": -1.543, "band_gap_with_spin_orbit_eV": 0.44, "least_direct_gap_with_spin_orbit_eV": 0.56, "dimensions_of_bonding": 2, "is_polar": false, "nearest_neighbours_Å": {"Hf–Se": 2.67, "Zr–Se": 2.69}, "neighbours": {"Hf": "6 Se at 2.67 Å [HfSe₆ octahedron]", "Zr": "6 Se at 2.69 Å [ZrSe₆ octahedron]", "Se1": "2 Hf at 2.67 Å and 1 Zr at 2.69 Å", "Se2": "3 Hf at 2.67 Å", "Se3": "1 Hf at 2.67 Å and 2 Zr at 2.69 Å"}, "shortest_distances_of_other_pairs_Å": {"Hf–Hf": 3.76, "Zr–Zr": 3.77, "Hf–Zr": 3.77}, "lowest_mixture_of_other_formulas": [{"formula": "HfSe2", "space_group": "P-3m1", "share_of_atoms": 0.667, "formation_energy_eV_per_atom": -1.545, "structure_is_from": "the Materials Project"}, {"formula": "ZrSe2", "space_group": "P-3m1", "share_of_atoms": 0.333, "formation_energy_eV_per_atom": -1.57, "structure_is_from": "the Materials Project"}], "energy_above_that_mixture_meV_per_atom": 9}, "notes_on_the_results": {"notes": ["With a gap as narrow as this crystal's, r²SCAN+rVV10 can put the wrong valley lowest, as it does in Ge.", "Through its 6 Se, Hf shares edges with 4 Hf and 2 Zr. Through its 6 Se, Zr shares edges with 4 Hf and 2 Zr.", "The strongest bonds, judged by their lengths, form layers, and the shortest contact between those is Se–Se at 3.86 Å.", "No moments survive from a start with parallel spins.", "The band gap is indirect, from Γ to the zone-boundary point k = (1, 0, 0). The least direct gap lies at Γ. Here k is in the reciprocal axes of the conventional cell.", "At its size, the gap in r²SCAN+rVV10 is typically 20 to 40% too narrow, by our tests, and can be under half the real one."]}, "run_times": {"relaxation_and_ground_state": ["The learned potential PET-MAD, first guess at the structure, which DFT may not use (9 atoms): 13 s on 4 vCPUs (Intel Xeon).", "r²SCAN+rVV10 single point, 2 runs (9 atoms): 12 s (60 k-points) and 17 s (36 k-points, spin-polarised) on 4 vCPUs (AMD EPYC).", "r²SCAN+rVV10 single point (9 atoms, 192 k-points): 9 s on 16 vCPUs (AMD EPYC).", "r²SCAN+rVV10 relaxation, 2 runs (9 atoms): 8 s (160 k-points, 2 steps) and 13 s (96 k-points, 7 steps) on 16 vCPUs (AMD EPYC).", "r²SCAN+rVV10 single point with band energies (9 atoms, 96 k-points, bands at 178 k-points): 13 s on 16 vCPUs (AMD EPYC).", "r²SCAN+rVV10 single point with band energies, 2 runs (9 atoms, 96 k-points): 17 s (bands at 21 k-points) and 21 s (bands at 11 k-points) on 4 vCPUs (AMD EPYC).", "r²SCAN+rVV10+SOC single point with band energies, 2 runs (9 atoms, 60 k-points): 15 s (bands at 11 k-points) and 16 s (with a search for the band edges over many further k-points) on 16 vCPUs (AMD EPYC).", "Together these used 25 vCPU-minutes."]}}